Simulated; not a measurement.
{"formula": "V5Ni", "space_group": "Cmmm", "property": "magnetic ground state among collinear orders", "method": {"name": "r²SCAN", "program": "dft", "known_error": "On metals of V to Ni other than oxides and halides in our tests, it told rightly whether a magnet has a net moment or is an antiferromagnet in 82 of 96, made strong magnets' net moments 14% too large on average, and gave moments to 13 of 22 that have no magnetic order. Its competing phases and elements may have used any of our builds. Put on one zero, their energies agreed within 0.13 meV per atom in nine of ten, but about one magnetic run in fifty ended in another state."}, "notes": ["The moments are spins alone, and a site's is that within a sphere whose radius is about 0.4 of its atom's shortest bond.", "A label such as V3 counts that element's sites, in the structure's order.", "Plain r²SCAN's moments in the antiferromagnetic metals that we tested were about right where the measured ones are large, but 1 to 2 μB too high where those are about 2 μB or less. Plain r²SCAN also gives moments, small or large, to many metals that have no magnetic order."], "caution": "Some of these results are doubtful; see the notes after them.", "values": {"magnetic_order": "antiferromagnetic", "kind_of_order_is_decided_in_this_method": true, "net_moment_μB_per_formula_unit": 0.0, "site_moments_μB": {"V3": [0.61, -0.61], "Ni": [0.46, -0.46]}, "list_of_orders": [{"order": "the ground state's order (spins opposed in none of the V3–V3 pairs at 2.56 Å and half at 4.13 Å)", "energy_meV_per_magnetic_atom": -7.4}, {"order": "spins opposed in all of the V2–V2 pairs at 2.53 Å and none of the V3–V3 pairs at 4.13 Å (0.3 μB on Ni)", "energy_meV_per_magnetic_atom": -1.7}, {"order": "spins opposed in all of the V3–V3 pairs at 2.56 Å and half at 4.13 Å (0.3 μB on Ni)", "energy_meV_per_magnetic_atom": -1.3}, {"order": "parallel spins (0.3 μB on only half of the V)", "energy_meV_per_magnetic_atom": 0}]}, "structure": {"cell": {"a": 4.12, "b": 8.945, "c": 4.16}, "sites": [["V", "2a", 0, 0, 0], ["V", "4i", 0, 0.333, 0], ["V", "4j", 0, 0.1656, 0.5], ["Ni", "2c", 0.5, 0, 0.5]], "relaxed_in": "r²SCAN", "starting_structure": "a calculated one from the Alexandria database"}, "ground_state": {"method": "r²SCAN", "program": "dft", "energy_above_hull_meV_per_atom": 47}, "notes_on_the_results": {"notes": ["By their coarse meshes of k-points, the list's energies can be several meV off.", "Spins are parallel out to 4.12 Å, and opposed in all of the Ni–Ni pairs at 4.16 Å and in all of the V3–V3 pairs at 4.16 Å. The spins form alternating (001) layers, 4.2 Å apart.", "This is the lowest state found from 11 collinear starts. The list's distances and energies, per magnetic atom, are from rougher runs with fewer k-points, on the structure relaxed from parallel spins. With the two compared states relaxed and with the full k-points, this state lies 8.3 meV per magnetic atom below parallel spins. The list leaves out the state without moments, which lies at +7.2. The atoms that count as magnetic here are 2/5 of the V and all of the Ni."]}}